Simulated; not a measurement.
{"series": "Knocking In, kicked with any ligands of its own, off a rearranged form of amorphous InGaZnO₄ with OH, along the normal, after a modification (1 in the cell, or 0.9 per nm²)", "what_changes": "the modifier, and with it the site", "about": "These values are gathered from the members' own records, and the series may have further members that aren't given here. A pair of members is compared in the methods that have both. The methods disagree on it if two put it in opposite orders, each by more than any stated margin, and it's otherwise too close to tell if one is within that margin. Signs are counted likewise. A percentage is null where the mean size is within the margin. Agreement between methods doesn't show that they're right.", "quantities": [{"quantity": "the least kick that takes it off, in eV", "methods_and_checks": ["Molecular dynamics in r²SCAN in VASP, on few k-points, with each threshold found to within 3%. Where surfaces are compared, each has one site, chosen for its few bonds to the host, and beside a foreign atom if any is. It needn't be the easiest site. A group's atoms all get the same velocity, and the threshold for a recoil of just one of them could be quite different. A sample was searched again in other functionals. Three thresholds in r²SCAN were checked against electron-beam damage. A threshold's largest part is the energy to free an atom, which was checked by 24 elements' cohesive energies, without zero-point or spin–orbit terms. In r²SCAN those are a mean of 0.36 eV (6%) off, and the differences between elements 0.51 eV (25%), of which 94% have the right sign. The three thresholds meet the marks that were set beforehand, and those differences miss theirs, of 20%. Neither check has a surface of this sort, so it's unchecked."], "members": [{"member": "OH replaced by Br: InBr from atom 69, with 5 bonds to O", "note": "InBr(OH)₂ leaves. After a weaker kick it comes back while moving fast sideways, and might then bounce off. Its own record lists doubts.", "r²SCAN": 9.26}, {"member": "added HCl: InCl from atom 71, with 5 bonds to O", "note": "InCl(OH)₂ leaves. Its own record lists doubts.", "r²SCAN": 9.61}]}, {"quantity": "the frozen removal energy, in eV", "methods_and_checks": ["In VASP, on few k-points. The energy to take the kicked atoms far away with every atom frozen, theirs and the slab's, as single points on the r²SCAN structure. The slab and the free atoms are each neutral, and each the lowest that a few starting spins led to. The other methods start from r²SCAN's electronic states, and only rVV10 has long-range dispersion. Nothing relaxes, so it's more than a desorption energy. It can't be measured."], "members": [{"member": "OH replaced by Br: InBr from atom 69, with 5 bonds to O", "note": "Its own record lists doubts.", "r²SCAN": 8.35, "r²SCAN+rVV10": 8.75, "PBEsol": 7.91, "RPBE": 6.23, "HSE06": 8.53}, {"member": "added HCl: InCl from atom 71, with 5 bonds to O", "note": "Its own record lists doubts.", "r²SCAN": 8.14, "r²SCAN+rVV10": 8.53, "PBEsol": 7.74, "RPBE": 6.07, "HSE06": 8.26}], "agreement": {"margin": 0.1, "all methods": {"on_each_member's_sign": {"agree": 2, "disagree": 0}, "on_each_pair's_order": {"agree": 1, "disagree": 0}}, "r²SCAN+rVV10 against r²SCAN": {"on_each_member's_sign": {"agree": 2, "disagree": 0}, "on_each_pair's_order": {"agree": 1, "disagree": 0}, "mean_difference": 0.395, "mean_absolute_difference_as_percent_of_the_mean_size": 4.8, "mean_absolute_difference_in_changes_between_members_as_percent_of_their_mean_size": 4.8}, "PBEsol against r²SCAN": {"on_each_member's_sign": {"agree": 2, "disagree": 0}, "on_each_pair's_order": {"agree": 1, "disagree": 0}, "mean_difference": -0.42, "mean_absolute_difference_as_percent_of_the_mean_size": 5.1, "mean_absolute_difference_in_changes_between_members_as_percent_of_their_mean_size": 19.0}, "RPBE against r²SCAN": {"on_each_member's_sign": {"agree": 2, "disagree": 0}, "on_each_pair's_order": {"agree": 1, "disagree": 0}, "mean_difference": -2.09, "mean_absolute_difference_as_percent_of_the_mean_size": 25.4, "mean_absolute_difference_in_changes_between_members_as_percent_of_their_mean_size": 23.8}, "HSE06 against r²SCAN": {"on_each_member's_sign": {"agree": 2, "disagree": 0}, "on_each_pair's_order": {"agree": 1, "disagree": 0}, "mean_difference": 0.15, "mean_absolute_difference_as_percent_of_the_mean_size": 1.8, "mean_absolute_difference_in_changes_between_members_as_percent_of_their_mean_size": 28.6}}}]}